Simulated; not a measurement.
{"formula": "Bi2IrO6", "space_group": "Pc", "property": "magnetic moments under pressure", "method": {"name": "r²SCAN, from cells of slightly less and more volume with the shape and atoms relaxed, at 0 K", "program": "dft", "known_error": "In our tests of r²SCAN on three strongly magnetic metals, the net moment's fall with pressure was within 12% of the measured one in two of them, but three times too small in YFe₂, and in 29 crystals whose d ln m/d ln V was 1 or more, another meta-GGA found no magnetic order in half, and typically differed by a factor of two in the rest."}, "notes": ["The values leave out spin–orbit coupling.", "The remaining notes are on the crystal's structure and ground state.", "Without a U, r²SCAN can turn an insulating oxide or halide with moments into a metal.", "The magnetic orders were compared without spin–orbit coupling, which is strong on Ir, and can change which is lowest.", "r²SCAN can give a metal moments that are too large, or that the real one lacks, and can choose the wrong order."], "caution": "Some of these results are doubtful; see the notes after them.", "structure": {"cell": {"a": 8.783, "b": 5.273, "c": 5.273, "beta": 106.88}, "sites": [["Bi", "2a", 0, 0.2373, 0], ["Bi", "2a", 0.3157, 0.2637, 0.6532], ["Ir", "2a", 0.6539, 0.2494, 0.2643], ["O", "2a", 0.1525, 0.0076, 0.8086], ["O", "2a", 0.159, 0.4916, 0.3129], ["O", "2a", 0.4325, 0.3274, 0.1432], ["O", "2a", 0.6019, 0.0486, 0.5361], ["O", "2a", 0.6997, 0.4483, 0.9863], ["O", "2a", 0.874, 0.1717, 0.3788]], "relaxed_in": "r²SCAN", "starting_structure": "a guess, made by putting other elements into another crystal's structure, and relaxing or resizing it with learned potentials"}, "values": {"log_moment_slope_with_log_volume": null, "hydrostatic_bulk_modulus_GPa": 75.1}, "ground_state": {"method": "r²SCAN", "program": "dft", "energy_above_hull_meV_per_atom": 16, "magnetic_order": "antiferromagnetic"}, "notes_on_the_results": {"notes": ["With 2% less and more volume (steps of 0.02 in ln V), and the shape and atoms relaxed, in the same magnetic order, the pressure changes by +1.50 and −1.51 GPa, which is a bulk modulus of 75.1 GPa. Each 1% of volume changes a by 0.39%, b by 0.20% and c by 0.38%, and the angles too.", "The integral of the spin density's size, which is 0.22 μB per atom, changes by −4.16% when squeezed and by +2.42% when stretched. Those make no single slope, as where the spin state changes. The squeezed side alone gives a d ln m/d ln V of 2.08 and the stretched side 1.21, and neither counts as a result.", "Its elastic constants didn't settle whether the structure is mechanically stable, and these results are for it with its symmetry kept.", "The remaining notes are on the crystal's structure and ground state.", "Learned potentials relaxed some other structures of this formula and put them higher, and DFT didn't calculate them, so one may still be lower.", "Spin–orbit coupling takes the ground state's density of states at the Fermi level from 0.07 to 0.17 per eV per atom."]}, "run_times": {"this_property": ["r²SCAN relaxation in a fixed cell, 9 runs (18 atoms, 400 k-points, spin-polarised): from 2.9 min (4 steps) to 6.3 min (7 steps) on 16 vCPUs (AMD EPYC), summing to 42 min."]}}